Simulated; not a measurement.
{"material": "YIn on ZnO(10-10)", "family": "contacts to zinc oxide and gallium oxide", "design": {"semiconductor": "ZnO", "face": "(10-10)", "contact": "YIn"}, "name": "YIn on ZnO(10-10)", "semiconductor": "ZnO", "semiconductor_face": "(10-10)", "contact": "YIn", "contact_structure": "relaxed from COD 1539397", "contact_space_group": "Pm-3m", "spin": "none, so any magnetic order is left out", "terminating_element": null, "segregated_element": null, "method": "Periodic cells of alternating semiconductor and contact, each with two interfaces and its own orientation of the contact, which takes the strain. The learned potential PET-MAD chose each cell's endings and arrangement. Our DFT code then relaxed all but the semiconductor's middle in r²SCAN (PAW, 480 eV). A barrier joins r²SCAN's Fermi level to the bulk's HSE06 band edges through the electrostatic potential in that middle, with spin–orbit coupling in the valence edge. It and the interface energy are means of the cell's two interfaces. The interface energy is against the bulk semiconductor and the strained contact, whose strain energy is the learned potential's, at the chemical potentials given, which are in the middle of any range that is left free, and against the pure element for any added atoms. That with no reservoir has each cell at the potentials that favour it least, of those that the two crystals allow. A relaxation has settled once its forces are under 0.12 eV/Å and the next step promises under 0.03 eV, or once they are under 0.35 eV/Å and two steps have gained under 0.03 eV.", "check_against_measurements": {"summary": "This method failed its comparison with measurements on such contacts. Against published electron barriers of 28 contacts on ZnO and β-Ga₂O₃, it was 0.57 eV off (root mean square), and 0.28 eV too low on average. The difference between two contacts was 0.75 eV off, which is worse than the 0.25 eV of predicting none, as it makes barriers vary with the metal far more than measured ones do. Compounds and interface energies are unchecked. That comparison came before the search was made to favour stoichiometric faces, and a rerun of most of its cases was still worse than predicting none. The calculated gaps of ZnO and β-Ga₂O₃ are only 2.50 and 4.19 eV, against a measured 3.35 (as quoted in Allen's thesis, University of Canterbury, 2008) and 4.88 (as quoted by Mock et al., Physical Review B 96, 245205, 2017), so hole barriers are probably too low. So these values are this method's, and aren't known to be a real contact's.", "properties": {}}, "notes": ["every interface is clean and at 0 K; the search lets the outer 3 to 4 Å of each crystal mix, which for a reactive metal can take up most or all of the contact, as that may be only 11 Å thick", "the search is short and can miss the lowest arrangement, and the barriers have no image lowering or band bending", "the k-mesh is shifted to leave out the zone's centre, so states at a band's very edge aren't sampled; a negative barrier means that the Fermi level lies in the band, and its size is rough", "VASP supplied the band edges' small steps from the k-mesh to the true extrema, and the spin–orbit shift", "in choosing the cells, any more or less O than a stoichiometric face has was priced at whichever end of the semiconductor's range of chemical potentials favours it least"], "caution": "Some of these results are doubtful; see the notes after them.", "electron_barrier_eV": -0.49, "hole_barrier_eV": 2.99, "hse06_band_gap_eV": 2.5, "interface_energy_J_per_m2": -2.49, "interface_energy_with_no_reservoir_J_per_m2": -1.32, "values_are": "means over the cells", "cells_without_a_result": 0, "barrier_standard_error_eV": 0.27, "barrier_standard_error_is": "from the 0.27 eV by which such a contact's cells usually scatter", "chemical_potentials_against_the_elements_eV": {"Zn": -1.64, "O": -1.64, "Y": -0.62, "In": -0.62}, "cells": [{"contact_face": "(111)", "contact_strains_percent": [5.7, -1.6], "area_angstrom2": 50.8, "formula": "In12O49Y16Zn46", "electron_barrier_eV": -0.49, "hole_barrier_eV": 2.99, "interface_energy_J_per_m2": -2.49, "rough_electron_barriers_at_the_semiconductors_upper_and_lower_faces_from_the_field_in_its_middle_eV": [-0.7, -0.28], "k_mesh": [6, 4, 1], "largest_force_eV_per_angstrom": 0.087, "relaxation_settled": true, "thickest_mixed_layer_angstrom": 4.6, "contact_atoms": 28, "contact_atoms_over_3.6_angstrom_from_the_semiconductors": 12, "structure_from_the_learned_potential": {"lattice_angstrom": [[0.0, 5.226, 0.0], [-9.716, 0.0, 0.0], [-0.66, -0.504, 37.37]], "species": ["In", "In", "Y", "Y", "In", "In", "Zn", "O", "Y", "Y", "Y", "Zn", "O", "O", "Zn", "O", "O", "O", "O", "Zn", "Zn", "Zn", "Zn", "O", "O", "Zn", "Zn", "O", "O", "O", "O", "Zn", "Zn", "Zn", "Zn", "O", "Zn", "O", "Zn", "O", "Zn", "O", "Zn", "O", "Zn", "O", "Zn", "O", "Zn", "O", "Zn", "O", "Zn", "O", "Zn", "O", "Zn", "O", "Zn", "O", "Zn", "O", "Zn", "O", "Zn", "O", "Zn", "O", "Zn", "O", "Zn", "O", "Zn", "O", "Zn", "O", "Zn", "O", "Zn", "O", "Zn", "O", "Zn", "Zn", "Zn", "O", "O", "O", "O", "Zn", "Zn", "Zn", "O", "O", "Zn", "Zn", "O", "O", "Zn", "O", "Y", "Y", "Y", "O", "O", "Zn", "In", "In", "Y", "Y", "O", "In", "In", "Y", "Y", "In", "In", "Y", "Y", "In", "In", "Y", "Y"], "cartesian_positions_angstrom": [[-3.272, 2.764, -15.781], [-8.001, 5.18, -15.551], [-0.061, 2.6, -15.028], [-4.816, 0.197, -14.46], [-6.684, 3.064, -13.559], [-0.879, 5.275, -13.339], [-7.641, 0.464, -12.81], [-3.956, 0.627, -12.534], [-3.127, 2.573, -12.36], [-9.359, 2.709, -11.744], [-5.04, 5.156, -10.774], [-1.543, 5.162, -10.568], [-4.645, 2.974, -10.562], [-1.59, 2.98, -10.519], [-8.19, 5.262, -10.39], [-8.253, 3.246, -9.996], [-3.216, 0.443, -9.536], [-6.538, 0.6, -9.343], [-0.079, 0.564, -9.325], [-6.512, 2.563, -9.373], [-3.172, 2.436, -9.303], [-0.143, 2.488, -8.999], [-3.238, 5.161, -7.552], [-3.222, 3.173, -7.541], [-6.437, 3.212, -7.534], [-6.483, 5.194, -7.447], [-0.011, 5.199, -7.404], [-0.037, 3.239, -7.291], [-4.83, 0.588, -6.594], [-1.67, 0.596, -6.568], [-8.092, 0.623, -6.548], [-4.848, 2.569, -6.539], [-8.038, 2.6, -6.504], [-1.688, 2.561, -6.436], [-4.854, 0.002, -4.666], [-4.855, 3.241, -4.712], [-1.624, 0.009, -4.648], [-1.626, 3.261, -4.647], [-8.096, 0.005, -4.641], [-8.088, 3.254, -4.677], [-6.478, 2.62, -3.74], [-6.478, 0.64, -3.74], [-3.239, 2.62, -3.74], [-3.239, 0.64, -3.74], [0.0, 2.62, -3.74], [0.0, 0.64, -3.74], [-3.239, 0.008, -1.87], [-3.239, 3.253, -1.87], [0.0, 0.008, -1.87], [0.0, 3.253, -1.87], [-6.478, 0.008, -1.87], [-6.478, 3.253, -1.87], [-4.858, 2.62, -0.935], [-4.858, 0.64, -0.935], [-1.619, 2.62, -0.935], [-1.619, 0.64, -0.935], [-8.097, 2.62, -0.935], [-8.097, 0.64, -0.935], [-1.619, 0.008, 0.935], [-1.619, 3.253, 0.935], [-8.097, 0.008, 0.935], [-8.097, 3.253, 0.935], [-4.858, 0.008, 0.935], [-4.858, 3.253, 0.935], [-3.239, 2.62, 1.87], [-3.239, 0.64, 1.87], [0.0, 2.62, 1.87], [0.0, 0.64, 1.87], [-6.478, 2.62, 1.87], [-6.478, 0.64, 1.87], [0.0, 0.008, 3.74], [0.0, 3.253, 3.74], [-6.478, 0.008, 3.74], [-6.478, 3.253, 3.74], [-3.239, 0.008, 3.74], [-3.239, 3.253, 3.74], [-1.618, 2.592, 4.624], [-1.619, 0.606, 4.748], [-8.092, 2.612, 4.62], [-8.12, 0.637, 4.694], [-4.865, 2.617, 4.608], [-4.834, 0.645, 4.678], [-4.827, 5.238, 6.506], [-8.146, 5.235, 6.541], [-1.59, 5.155, 6.579], [-4.9, 3.264, 6.504], [-8.081, 3.255, 6.518], [-1.621, 3.174, 6.56], [-6.472, 0.611, 7.292], [-3.328, 2.601, 7.332], [-9.645, 2.574, 7.355], [-6.486, 2.58, 7.449], [-3.088, 0.626, 7.721], [-0.097, 0.599, 7.733], [-4.114, 4.953, 9.238], [-6.505, 0.13, 9.313], [-3.303, 3.095, 9.287], [-0.04, 3.082, 9.315], [-8.895, 4.868, 9.361], [-6.516, 2.292, 9.403], [-1.667, 1.663, 9.564], [-8.211, 2.235, 10.711], [-4.898, 2.625, 10.774], [-0.204, 0.737, 10.88], [-6.655, 2.992, 12.091], [-6.838, 4.952, 12.381], [-2.258, 2.956, 12.853], [-3.957, 0.226, 12.849], [-0.428, 0.325, 12.962], [-6.71, 2.073, 14.035], [-8.882, 1.572, 14.177], [-3.321, 1.889, 15.301], [-7.936, 4.738, 15.481], [-9.948, 2.412, 15.864], [-4.929, 4.628, 16.234], [-1.828, 4.998, 17.199], [-6.825, 2.048, 17.349], [-8.562, 4.736, 18.576], [-3.639, 2.218, 18.393], [-10.261, 2.114, 19.196], [-5.358, 4.79, 19.526], [-7.065, 2.133, 20.57], [-2.218, 4.798, 20.532]]}, "structure_relaxed_in_r2scan": {"lattice_angstrom": [[0.0, 5.226, 0.0], [-9.716, 0.0, 0.0], [-0.505, -0.497, 37.437]], "species": ["In", "In", "Y", "Y", "In", "In", "Zn", "O", "Y", "Y", "Y", "Zn", "O", "O", "Zn", "O", "O", "O", "O", "Zn", "Zn", "Zn", "Zn", "O", "O", "Zn", "Zn", "O", "O", "O", "O", "Zn", "Zn", "Zn", "Zn", "O", "Zn", "O", "Zn", "O", "Zn", "O", "Zn", "O", "Zn", "O", "Zn", "O", "Zn", "O", "Zn", "O", "Zn", "O", "Zn", "O", "Zn", "O", "Zn", "O", "Zn", "O", "Zn", "O", "Zn", "O", "Zn", "O", "Zn", "O", "Zn", "O", "Zn", "O", "Zn", "O", "Zn", "O", "Zn", "O", "Zn", "O", "Zn", "Zn", "Zn", "O", "O", "O", "O", "Zn", "Zn", "Zn", "O", "O", "Zn", "Zn", "O", "O", "Zn", "O", "Y", "Y", "Y", "O", "O", "Zn", "In", "In", "Y", "Y", "O", "In", "In", "Y", "Y", "In", "In", "Y", "Y", "In", "In", "Y", "Y"], "cartesian_positions_angstrom": [[-3.282, 2.734, -15.734], [-7.976, 5.163, -15.679], [-0.044, 2.585, -15.072], [-4.83, 0.19, -14.475], [-6.706, 3.03, -13.636], [-0.917, 5.258, -13.341], [-7.714, 0.415, -12.897], [-4.067, 0.66, -12.546], [-3.095, 2.537, -12.352], [-9.345, 2.67, -11.732], [-4.992, 5.156, -10.733], [-1.53, 5.176, -10.605], [-4.65, 2.975, -10.529], [-1.579, 3.023, -10.469], [-8.177, 5.25, -10.44], [-8.229, 3.247, -9.997], [-3.204, 0.462, -9.52], [-6.541, 0.59, -9.361], [-0.063, 0.591, -9.354], [-6.491, 2.551, -9.392], [-3.153, 2.45, -9.292], [-0.131, 2.51, -9.001], [-3.226, 5.167, -7.555], [-3.216, 3.182, -7.527], [-6.43, 3.206, -7.547], [-6.481, 5.188, -7.466], [-0.003, 5.213, -7.442], [-0.028, 3.252, -7.289], [-4.829, 0.59, -6.599], [-1.656, 0.605, -6.57], [-8.085, 0.624, -6.556], [-4.846, 2.57, -6.542], [-8.028, 2.602, -6.511], [-1.677, 2.569, -6.436], [-4.854, 0.003, -4.678], [-4.856, 3.242, -4.707], [-1.623, 0.011, -4.658], [-1.627, 3.264, -4.638], [-8.096, 0.007, -4.655], [-8.087, 3.254, -4.676], [-6.478, 2.62, -3.74], [-6.478, 0.64, -3.74], [-3.239, 2.62, -3.74], [-3.239, 0.64, -3.74], [0.0, 2.62, -3.74], [0.0, 0.64, -3.74], [-3.239, 0.008, -1.87], [-3.239, 3.253, -1.87], [0.0, 0.008, -1.87], [0.0, 3.253, -1.87], [-6.478, 0.008, -1.87], [-6.478, 3.253, -1.87], [-4.858, 2.62, -0.935], [-4.858, 0.64, -0.935], [-1.619, 2.62, -0.935], [-1.619, 0.64, -0.935], [-8.097, 2.62, -0.935], [-8.097, 0.64, -0.935], [-1.619, 0.008, 0.935], [-1.619, 3.253, 0.935], [-8.097, 0.008, 0.935], [-8.097, 3.253, 0.935], [-4.858, 0.008, 0.935], [-4.858, 3.253, 0.935], [-3.239, 2.62, 1.87], [-3.239, 0.64, 1.87], [0.0, 2.62, 1.87], [0.0, 0.64, 1.87], [-6.478, 2.62, 1.87], [-6.478, 0.64, 1.87], [0.0, 0.008, 3.74], [0.0, 3.253, 3.74], [-6.478, 0.008, 3.74], [-6.478, 3.253, 3.74], [-3.239, 0.008, 3.74], [-3.239, 3.253, 3.74], [-1.62, 2.59, 4.638], [-1.621, 0.606, 4.752], [-8.091, 2.612, 4.628], [-8.119, 0.639, 4.69], [-4.865, 2.616, 4.62], [-4.833, 0.645, 4.678], [-4.81, 5.238, 6.51], [-8.152, 5.241, 6.541], [-1.611, 5.152, 6.588], [-4.904, 3.267, 6.515], [-8.078, 3.262, 6.525], [-1.636, 3.173, 6.57], [-6.466, 0.617, 7.266], [-3.341, 2.592, 7.348], [-9.648, 2.584, 7.348], [-6.488, 2.578, 7.456], [-3.109, 0.618, 7.754], [-0.111, 0.619, 7.724], [-4.116, 4.946, 9.288], [-6.53, 0.138, 9.257], [-3.329, 3.089, 9.3], [-0.052, 3.101, 9.313], [-8.916, 4.882, 9.348], [-6.521, 2.266, 9.418], [-1.663, 1.673, 9.562], [-8.224, 2.252, 10.707], [-4.909, 2.606, 10.804], [-0.218, 0.722, 10.863], [-6.679, 3.039, 12.09], [-6.909, 4.98, 12.348], [-2.309, 2.989, 12.903], [-4.007, 0.232, 12.863], [-0.374, 0.319, 12.968], [-6.789, 2.034, 14.003], [-8.958, 1.687, 14.157], [-3.38, 1.881, 15.34], [-7.916, 4.703, 15.509], [-10.0, 2.445, 15.852], [-4.911, 4.58, 16.251], [-1.825, 4.994, 17.264], [-6.868, 2.036, 17.33], [-8.509, 4.704, 18.565], [-3.566, 2.24, 18.45], [-10.204, 2.098, 19.216], [-5.27, 4.782, 19.554], [-6.912, 2.113, 20.515], [-2.161, 4.793, 20.601]]}}], "notes_on_the_results": {"notes": ["in cell 1 one or more of the contact's atoms have at least four O neighbours, as in their oxide, which the mixed layer's thickness can miss; the barrier is that of this reacted interface", "at electron barriers under 0.37 eV the Fermi level is inside r²SCAN's own conduction band, whose electrons may hold the barrier up", "in its cell the two crystals have mixed, so the interface isn't abrupt: the barrier there is that of the mixed layer found, and not of the contact's own crystal and face, and the interface energy includes the heat of that reaction, as far as this thin cell and short search let it go", "the search could add or remove atoms at the chemical potentials given, as if from a reservoir, and the interface energy includes what that gained; had the two crystals been their only source, with pure elements left over, the same cells would give −1.32 J/m², or less if those elements reacted in turn"]}, "run_times": ["structure search with the learned potential PET-MAD (123 atoms): 465 s on 16 vCPUs (AMD EPYC).", "r²SCAN relaxation in our DFT code (123 atoms): 182 s on 16 vCPUs (Intel Xeon).", "r²SCAN single point in our DFT code (123 atoms): 825 s on 16 vCPUs (Intel Xeon)."]}